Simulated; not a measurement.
{"formula": "AuOF", "space_group": "R-3", "property": "point defect", "of": {"defect": "N on O's site"}, "method": {"name": "DD-RSH-CAM supercell at one k-point, with the atoms held where r²SCAN left them after a search in PBEsol, and corrected for its size", "program": "VASP 6.6.1, with our DFT code for the band gap and the permittivities, and pydefect 0.10.1 for the correction", "known_error": "Four deep acceptors' levels were 0.4 to 1.2 eV deeper than measured."}, "notes": ["Charges from +1 to −1 were calculated, in a supercell of 72 atoms whose images lie 11.3 Å apart. There, at one mean-value k-point, away from Γ, VASP relaxed eight defect structures with PBEsol, and then, with r²SCAN, the best at each charge that the defect held. A relaxation stops, often at its first step in the second functional, once it is predicted to gain under 4 meV more in the first or 8 meV in the second, and that gain is counted. One that runs out of steps may have up to 50 meV left. The size correction (after Kumagai and Oba) uses a static permittivity of 4.9 to 5.1 by axis.", "Only the nearest neighbours are listed, so longer bonds may be left out.", "The remaining notes are on the crystal's structure and ground state.", "In our tests on compounds of Rh, Ir, Pd, Pt or Au with oxygen or a halogen, the gap in r²SCAN was typically 30 to 50% narrower than HSE06's, which may itself be too wide."], "caution": "Some of these results are doubtful; see the notes after them.", "structure": {"cell": {"a": 13.35, "c": 6.239}, "sites": [["Au", "18f", 0.0537, 0.4658, 0.1795], ["O", "18f", 0.0054, 0.5837, 0.1201], ["F", "18f", 0.0725, 0.2136, 0.7899]], "relaxed_in": "r²SCAN", "starting_structure": "a guess, made by putting other elements into another crystal's structure, and relaxing or resizing it with learned potentials"}, "values": {"host_band_gap_eV": 5.21, "stable_charges": [1, 0, -1], "transition_levels": [{"charges": "+1/0", "above_valence_band_eV": 0.56, "below_conduction_band_eV": 4.64}, {"charges": "0/-1", "above_valence_band_eV": 4.26, "below_conduction_band_eV": 0.94}]}, "ground_state": {"method": "r²SCAN", "program": "our DFT code", "energy_above_hull_meV_per_atom": 0, "magnetic_order": "none"}, "notes_on_the_results": {"notes": ["VASP then ran DD-RSH-CAM on four of the defect's structures and on the perfect cell, with the atoms held. Those are the states that were stable in r²SCAN or might become so, and the hybrid hasn't tested any other charge. The valence-band top is the perfect cell's highest level, moved by r²SCAN's step from its k-point to the true top, and the gap of 5.2 eV is DD-RSH-CAM's by our DFT code. These values leave out spin–orbit coupling, which narrows the ground state's gap by 0.03 eV. DD-RSH-CAM's share of exact exchange falls from 100% at short range to 25% at long range, which is the inverse of the crystal's electronic permittivity, and is half way between at 0.4 Å. Where a band edge is made of d levels whose shell isn't full, DD-RSH-CAM's gap can be far too wide: by 1 to 3 eV in the monoxides from MnO to NiO (Liu et al., 2020, J. Phys.: Condens. Matter 32, 015502). In our tests it is 0.7 eV too wide in TiO₂, whose shell is empty, and in LiCoO₂, whose cobalt has no moment, it is 6.5 eV where HSE06 gives 4.2.", "As the Fermi level rises through the gap, the defect's charge goes from +1 to 0, then −1. (+1/0) lies 0.56 eV above the valence-band top and 4.64 eV below the conduction-band bottom. (0/−1) lies 4.26 eV above the valence-band top and 0.94 eV below the conduction-band bottom.", "Counting from the valence-band top, the study from r²SCAN's energies, in HSE06's gap of 3.2 eV, has (+1/0) at 0.54 eV; (0/−1) at 2.57 eV. That puts (+1/0) 2.69 eV and (0/−1) 0.65 eV below HSE06's conduction-band bottom.", "At a charge of −1, it has 3 Au at 1.97 to 2.00 Å, where O had 3 Au at 1.98 to 2.01 Å. At a charge of 0, with one unpaired electron and 83% of the atoms' spin on one N, it has 3 Au at 1.94 Å, where O had 3 Au at 1.98 to 2.01 Å, and lies 0.3 Å off the site. At a charge of +1, it has 3 Au at 1.91 to 1.94 Å, where O had 3 Au at 1.98 to 2.01 Å, and lies 0.3 Å off the site.", "At a charge of +1, DD-RSH-CAM leaves a force of 1.5 eV/Å, net of any in the perfect cell, on an atom, so that state might gain up to some tenths of an eV by relaxing."]}, "run_times": {"this_property": ["Our DFT code, r²SCAN DFPT permittivity and Born charges with their ground state (18 atoms, 54 k-points, further k-points of its own for the field's response): 25 s on 16 vCPUs (AMD EPYC).", "Our DFT code, RPA@r²SCAN dielectric matrix at one q-point with its ground state (18 atoms, 2 k-points, 1,339 empty bands, 150 eV screening cutoff): 31 s on 16 vCPUs (AMD EPYC).", "Our DFT code, DD-RSH-CAM single point (18 atoms, 32 k-points): 85 s on 16 vCPUs (AMD EPYC).", "Our DFT code, DD-RSH-CAM's screened stand-in single point with band energies (18 atoms, 32 k-points, bands at 2 k-points): 1.9 min on 16 vCPUs (AMD EPYC).", "Our DFT code, r²SCAN single point (18 atoms, 32 k-points): 9 s on 4 vCPUs (AMD EPYC).", "Our DFT code, HSE06 single point with band energies (18 atoms, 32 k-points, bands at 2 k-points): 71 s on 16 vCPUs (AMD EPYC).", "Our DFT code, r²SCAN single point with band energies (18 atoms, 80 k-points, bands at 4 k-points): 12 s on 4 vCPUs (AMD EPYC).", "Our DFT code, r²SCAN DFPT Γ-point phonons, permittivity and Born charges with their ground state (18 atoms, 54 k-points, further k-points of its own for the field's response): 44 s on 16 vCPUs (AMD EPYC).", "pydefect, finite-size charge corrections, 17 runs: 2 to 3 s each on 4 vCPUs, summing to 41 s.", "Its runs, timed or not, include those on the perfect crystal, and the semilocal search for the defect's structures."]}}